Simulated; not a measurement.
{"material": "amorphous SiO₂/largely crystalline HfO₂ with an oxide layer of 75% Po and 25% Ta", "family": "dipole layers between amorphous silica and largely crystalline hafnia", "design": {"dopant": "Po", "codopant": "Ta", "share": 25}, "added_cations_1e14_per_cm2": {"Po": 5.44, "Ta": 1.81}, "method": "Learned potentials made this structure. NEP89 quenched the two films, and PET-MAD relaxed them, and then, with every mass set to 25 u, melted the middle of the stack at 5000 K, held it at 3200 K for 4.5 ps, cooled it to 1400 K in 9 ps and then to 100 K, and relaxed it. r²SCAN at 500 eV (PAW, Γ point, dipole correction) then relaxed it for up to 12 steps, towards 0.12 eV/Å. Atoms tagged 0 stayed where the potentials put them, and those tagged 2 moved as one body. The undoped stacks' and crystalline oxides' values were calculated beforehand in the DFT code, with the same PAW files. A threshold shift is the vacuum step of a blank, which is the same stack with a layer of HfO₂, less this stack's.", "check_against_measurements": "This method missed its check: for six elements, differences between mean shifts were 0.32 V off, where 0.25 was allowed and predicting no change gives 0.44. That supports a large change's direction, and not its size. The other quantities are unchecked. No measured shift was compared for Po.", "limits": "There is no silicon channel, gate metal or fixed charge, and the layer was put at the interface by hand. The potentials have no explicit long-range electrostatics. PET-MAD's energies favour large dipoles more than r²SCAN's do, so it probably exaggerates differences between layers. The slab's free faces can set its gap. The melt's height is fixed by an assumed volume for each oxide, which the added thickness mostly repeats.", "note": "This is one small glass. Its step scatters from glass to glass by 0.6 to 1.2 V, depending on the layer, so only the mean of many is a prediction. A state's shares are as the DFT code divides it among the atoms, and another division would give other shares.", "zero_of_the_shifts": "The blank only adds HfO₂ to HfO₂, which should shift nothing, yet its vacuum step lies 0.26 ± 0.05 V from that of the stack with no layer, for an unknown cause. So the zero of these shifts is unsure by about that much, and those from the blank were mostly more negative than the measured ones.", "threshold_shift_of_all_cells_V": {"mean": -0.857, "standard_error": 0.063, "cells": 126, "mean_from_the_stack_with_no_layer": -0.587}, "r2SCAN": {"vacuum_step_hafnia_less_silica_eV": -0.472, "slab_gap_eV": 3.247, "highest_filled_state_shares": {"O": 0.91, "Si": 0.0, "Hf": 0.03, "Po": 0.05, "Ta": 0.0}, "lowest_empty_state_shares": {"O": 0.47, "Si": 0.02, "Hf": 0.01, "Po": 0.48, "Ta": 0.01}, "threshold_shift_V": -0.478, "largest_force_left_eV_per_angstrom": 0.076, "dopants": {"Po": {"effective_coordination_number": 3.47, "oxygen_bond_angstrom": 2.06, "share_of_its_oxygens_on_Si": 0.35, "share_of_its_oxygens_on_Hf": 0.45}, "Ta": {"effective_coordination_number": 5.12, "oxygen_bond_angstrom": 1.945, "share_of_its_oxygens_on_Si": 0.3, "share_of_its_oxygens_on_Hf": 0.4}}, "Si_O_Si_bridges": 42, "oxygens_on_one_Si": 12, "O_O_bonds": 0}, "structure_from_the_learned_potentials": {"cell_angstrom": [10.5, 10.5, 30.0], "elements": "O O O O Si O O Si O O O Si O O Si O O Si O O O O O O O O O O Si O Si O Si O O Si O Si O O O O Si O Si O O Si O O Si Si Si O O Si O O O O O Si Si O Si Si O Si Si Si O O O O O O O O O O Hf Hf Hf Hf Hf O Hf O O Hf Hf O O O O O O O O Hf O O O Hf Hf O Hf O O Hf Hf O Hf O O Hf O O O O O O Hf O O Hf Hf Hf O O Hf Hf Hf O Hf O O O O O O O O O O Po O O O O Ta O Po O O O O O O O Po Ta O O O O Po Po Po", "tags": "0100001010110000100011001011011001110111011010101010100011111110001101102121212122212111221212222211221212211112222121111221121121112222111112211111111111111111111111111", "positions_angstrom": [[1.927, 1.31, 7.832], [0.441, 8.734, 11.734], [3.949, 4.829, 6.06], [0.362, 1.265, 5.711], [1.901, 1.433, 6.199], [4.692, 8.739, 5.576], [7.377, 6.613, 9.193], [2.369, 4.428, 6.19], [0.135, 0.878, 12.076], [0.579, 6.617, 7.634], [2.455, 10.069, 12.386], [9.088, 4.53, 15.626], [9.398, 4.539, 7.412], [5.057, 4.369, 8.261], [8.849, 8.543, 6.256], [2.846, 0.21, 5.684], [0.783, 5.363, 19.13], [0.757, 1.27, 8.948], [10.086, 7.746, 5.535], [2.122, 8.178, 6.055], [9.374, 6.717, 12.499], [2.566, 4.284, 14.315], [7.41, 8.107, 5.623], [7.438, 3.297, 8.637], [6.182, 3.004, 13.447], [5.612, 6.641, 6.87], [5.038, 7.796, 9.628], [6.395, 7.165, 11.796], [5.364, 5.053, 6.83], [0.742, 3.34, 12.61], [3.409, 0.7, 13.025], [6.166, 9.104, 7.695], [8.04, 3.655, 7.16], [2.495, 1.83, 13.722], [9.913, 5.865, 9.452], [8.894, 7.204, 9.186], [9.86, 1.13, 8.144], [1.089, 10.169, 11.509], [5.514, 2.548, 10.105], [0.483, 2.525, 10.013], [2.357, 2.89, 5.637], [8.857, 9.229, 13.196], [9.398, 8.278, 11.985], [6.804, 4.389, 6.349], [10.416, 2.421, 11.566], [1.598, 4.3, 7.646], [5.57, 6.607, 14.814], [5.981, 8.136, 6.387], [8.836, 2.786, 11.736], [1.528, 5.65, 5.436], [5.433, 1.127, 10.824], [9.491, 1.085, 6.556], [6.075, 3.834, 9.39], [8.904, 10.156, 6.105], [3.611, 9.394, 7.882], [0.962, 7.053, 6.117], [9.686, 2.755, 20.333], [10.135, 5.01, 14.449], [8.843, 8.236, 10.455], [1.216, 0.032, 9.92], [5.936, 5.086, 10.477], [10.494, 6.379, 13.62], [2.786, 5.79, 13.726], [8.875, 8.168, 7.83], [4.966, 9.235, 8.773], [0.256, 5.11, 8.15], [7.743, 5.536, 18.87], [1.52, 3.091, 14.012], [3.306, 9.262, 6.283], [6.144, 6.748, 10.234], [5.15, 10.474, 9.742], [8.444, 2.309, 6.336], [2.584, 6.596, 24.502], [2.542, 0.22, 20.886], [2.58, 1.347, 24.505], [2.742, 8.499, 17.092], [6.081, 9.036, 24.561], [7.483, 0.404, 18.706], [4.329, 1.386, 22.551], [6.11, 8.02, 20.853], [9.582, 5.225, 23.031], [4.332, 2.639, 24.135], [0.833, 7.888, 24.132], [6.015, 4.158, 19.183], [7.83, 7.889, 24.132], [9.545, 7.965, 20.507], [0.847, 6.838, 20.458], [9.585, 0.289, 20.808], [7.831, 1.389, 22.55], [0.832, 2.638, 24.133], [7.853, 1.664, 16.901], [2.582, 9.036, 24.564], [0.062, 7.676, 14.595], [0.833, 4.11, 22.744], [0.828, 1.387, 22.549], [2.582, 3.788, 24.562], [9.58, 6.593, 24.503], [7.829, 6.638, 22.548], [4.08, 5.727, 12.727], [2.766, 9.314, 18.946], [6.08, 6.595, 24.503], [9.582, 3.784, 24.556], [2.605, 7.988, 20.501], [2.584, 10.475, 23.036], [0.923, 1.523, 20.315], [6.081, 1.346, 24.505], [6.082, 5.225, 23.032], [9.717, 1.343, 17.486], [9.459, 5.48, 20.877], [7.771, 6.839, 20.467], [9.503, 4.338, 19.06], [7.831, 9.362, 22.745], [6.082, 10.475, 23.035], [9.582, 9.033, 24.556], [6.082, 3.787, 24.559], [7.896, 1.608, 20.357], [4.33, 6.636, 22.546], [4.472, 0.41, 14.229], [4.58, 8.199, 18.877], [4.305, 3.015, 18.845], [6.136, 5.434, 20.906], [4.331, 4.109, 22.745], [4.331, 7.887, 24.133], [2.5, 2.768, 20.593], [7.771, 2.979, 18.622], [7.832, 2.639, 24.133], [6.041, 9.491, 19.392], [4.256, 1.642, 20.41], [4.332, 9.36, 22.746], [2.628, 5.491, 20.873], [2.675, 4.331, 19.075], [4.38, 6.883, 20.466], [9.583, 10.474, 23.033], [0.836, 9.361, 22.746], [2.582, 5.224, 23.032], [7.831, 4.111, 22.744], [1.43, 6.131, 12.901], [6.121, 2.694, 20.604], [6.143, 0.233, 20.952], [0.822, 8.092, 18.755], [2.653, 5.265, 17.254], [9.582, 1.342, 24.505], [0.831, 6.636, 22.548], [0.536, 10.445, 15.62], [9.249, 8.5, 16.722], [6.478, 6.317, 16.659], [0.754, 2.699, 15.381], [4.155, 1.324, 11.762], [9.716, 4.643, 17.075], [7.63, 8.237, 18.841], [1.023, 1.542, 16.939], [1.307, 0.3, 18.602], [4.466, 2.096, 15.509], [7.96, 5.725, 15.383], [2.888, 6.83, 14.943], [4.458, 5.514, 19.043], [4.354, 0.192, 19.01], [5.955, 4.448, 17.002], [6.768, 0.728, 11.638], [2.92, 1.349, 16.594], [1.652, 6.893, 16.606], [9.594, 9.417, 15.122], [8.245, 0.243, 15.435], [8.367, 3.077, 15.442], [5.892, 1.304, 16.6], [1.175, 2.863, 18.382], [6.08, 5.571, 13.127], [7.695, 1.734, 13.184], [9.518, 9.24, 18.77]]}, "structure_after_r2SCAN": {"cell_angstrom": [10.5, 10.5, 30.0], "elements": "O O O O Si O O Si O O O Si O O Si O O Si O O O O O O O O O O Si O Si O Si O O Si O Si O O O O Si O Si O O Si O O Si Si Si O O Si O O O O O Si Si O Si Si O Si Si Si O O O O O O O O O O Hf Hf Hf Hf Hf O Hf O O Hf Hf O O O O O O O O Hf O O O Hf Hf O Hf O O Hf Hf O Hf O O Hf O O O O O O Hf O O Hf Hf Hf O O Hf Hf Hf O Hf O O O O O O O O O O Po O O O O Ta O Po O O O O O O O Po Ta O O O O Po Po Po", "tags": "0100001010110000100011001011011001110111011010101010100011111110001101102121212122212111221212222211221212211112222121111221121121112222111112211111111111111111111111111", "positions_angstrom": [[1.927, 1.31, 7.832], [0.537, 8.615, 11.624], [3.949, 4.829, 6.06], [0.362, 1.265, 5.711], [1.901, 1.433, 6.199], [4.692, 8.739, 5.576], [7.38, 6.61, 9.16], [2.369, 4.428, 6.19], [0.183, 0.745, 12.052], [0.579, 6.617, 7.634], [2.542, 9.964, 12.289], [9.264, 4.372, 15.489], [9.398, 4.539, 7.412], [5.057, 4.369, 8.261], [8.849, 8.543, 6.256], [2.846, 0.21, 5.684], [1.022, 5.198, 18.948], [0.757, 1.27, 8.948], [10.086, 7.746, 5.535], [2.122, 8.178, 6.055], [9.499, 6.576, 12.38], [2.724, 4.132, 14.197], [7.41, 8.107, 5.623], [7.438, 3.297, 8.637], [6.279, 2.914, 13.467], [5.612, 6.641, 6.87], [5.06, 7.814, 9.65], [6.461, 7.13, 11.796], [5.364, 5.053, 6.83], [0.861, 3.188, 12.575], [3.495, 0.571, 12.982], [6.166, 9.104, 7.695], [8.04, 3.655, 7.16], [2.574, 1.649, 13.73], [9.922, 5.846, 9.449], [8.904, 7.179, 9.158], [9.86, 1.13, 8.144], [1.158, 10.07, 11.44], [5.544, 2.568, 10.14], [0.48, 2.484, 10.031], [2.357, 2.89, 5.637], [8.957, 9.076, 13.129], [9.5, 8.155, 11.918], [6.804, 4.389, 6.349], [10.458, 2.302, 11.586], [1.598, 4.3, 7.646], [5.716, 6.401, 14.743], [5.981, 8.136, 6.387], [8.896, 2.679, 11.826], [1.528, 5.65, 5.436], [5.463, 1.121, 10.801], [9.491, 1.085, 6.556], [6.081, 3.837, 9.383], [8.904, 10.156, 6.105], [3.611, 9.394, 7.882], [0.962, 7.053, 6.117], [9.918, 2.551, 20.178], [10.305, 4.865, 14.313], [8.869, 8.198, 10.428], [1.232, -0.006, 9.866], [5.974, 5.092, 10.452], [10.648, 6.228, 13.472], [2.916, 5.627, 13.567], [8.875, 8.168, 7.83], [4.966, 9.235, 8.773], [0.256, 5.11, 8.15], [7.957, 5.358, 18.681], [1.654, 2.952, 13.962], [3.306, 9.262, 6.283], [6.175, 6.758, 10.233], [5.151, 10.508, 9.69], [8.444, 2.309, 6.336], [2.826, 6.388, 24.328], [2.784, 0.026, 20.713], [2.822, 1.139, 24.331], [2.965, 8.288, 16.927], [6.324, 8.828, 24.387], [7.709, 0.213, 18.546], [4.571, 1.178, 22.377], [6.336, 7.826, 20.7], [9.825, 5.017, 22.857], [4.574, 2.432, 23.961], [1.075, 7.68, 23.959], [6.246, 3.957, 19.03], [8.073, 7.681, 23.958], [9.785, 7.781, 20.38], [1.084, 6.662, 20.292], [9.81, 0.062, 20.598], [8.073, 1.181, 22.376], [1.074, 2.43, 23.96], [8.057, 1.487, 16.784], [2.825, 8.829, 24.39], [0.246, 7.52, 14.446], [1.076, 3.902, 22.571], [1.07, 1.18, 22.375], [2.824, 3.58, 24.388], [9.823, 6.385, 24.329], [8.071, 6.431, 22.374], [4.224, 5.551, 12.597], [3.001, 9.115, 18.776], [6.322, 6.388, 24.329], [9.824, 3.576, 24.382], [2.851, 7.793, 20.329], [2.826, 10.267, 22.862], [1.161, 1.335, 20.184], [6.324, 1.139, 24.331], [6.324, 5.017, 22.858], [9.904, 1.07, 17.392], [9.691, 5.28, 20.687], [8.013, 6.655, 20.3], [9.752, 4.147, 18.91], [8.074, 9.154, 22.571], [6.324, 10.268, 22.861], [9.825, 8.825, 24.382], [6.325, 3.579, 24.386], [8.113, 1.412, 20.207], [4.572, 6.429, 22.372], [4.611, 0.289, 14.142], [4.821, 7.989, 18.698], [4.534, 2.811, 18.662], [6.375, 5.238, 20.726], [4.574, 3.902, 22.571], [4.574, 7.679, 23.959], [2.732, 2.578, 20.406], [8.017, 2.792, 18.477], [8.074, 2.432, 23.959], [6.276, 9.277, 19.233], [4.484, 1.436, 20.242], [4.574, 9.152, 22.572], [2.871, 5.296, 20.686], [2.911, 4.153, 18.901], [4.618, 6.681, 20.301], [9.826, 10.267, 22.859], [1.078, 9.153, 22.572], [2.824, 5.017, 22.858], [8.074, 3.904, 22.57], [1.566, 5.952, 12.72], [6.348, 2.498, 20.437], [6.391, 0.036, 20.778], [1.043, 7.932, 18.612], [2.882, 5.074, 17.063], [9.824, 1.135, 24.332], [1.073, 6.428, 22.374], [0.74, 10.286, 15.475], [9.448, 8.368, 16.596], [6.654, 6.088, 16.551], [0.908, 2.584, 15.344], [4.185, 1.295, 11.739], [9.919, 4.483, 16.924], [7.885, 8.063, 18.711], [1.197, 1.348, 16.829], [1.5, 0.098, 18.478], [4.607, 1.905, 15.484], [8.132, 5.563, 15.273], [3.015, 6.686, 14.76], [4.701, 5.322, 18.855], [4.59, -0.009, 18.847], [6.179, 4.206, 16.838], [6.798, 0.687, 11.59], [3.113, 1.085, 16.543], [1.871, 6.698, 16.462], [9.786, 9.251, 15.016], [8.443, 0.106, 15.288], [8.566, 2.905, 15.295], [6.101, 1.101, 16.441], [1.34, 2.689, 18.23], [6.192, 5.455, 13.022], [7.727, 1.593, 13.179], [9.762, 9.105, 18.697]]}, "run_times": ["melt and quench of 2 cells with the learned potential PET-MAD, 64 runs (169 atoms): 2,143 to 4,948 s each on 4 vCPUs (AMD EPYC, Intel Xeon).", "r²SCAN relaxation, 128 runs (169 atoms): 543 to 2,041 s each on 16 vCPUs (AMD EPYC, Intel Xeon).", "HSE06 single point, 4 runs (169 atoms): 779 to 1,603 s each on 16 vCPUs (AMD EPYC)."]}